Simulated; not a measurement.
{"property": "binding of a point defect to a dislocation", "host": "SiC", "host_structure": "4H", "dislocation": "basal 90° Shockley partial", "burgers_vector": "1/3⟨1-100⟩, 1.78 Å long", "line": "⟨11-20⟩", "glide_plane": "(0001)", "core": "Si core", "form": "glide set, with the double-period reconstruction", "defect": "Sc in place of Si", "series": ["Substitutes for Si, and its vacancy, at the basal 90° Shockley partial (Si core; double period) in 4H-SiC, by defect", "Sc in place of Si at the dislocations of 4H-SiC, by dislocation"], "definition": "The defect's energy in the perfect crystal less that at its best place found at the core, each over the same cell without it, so that a positive value means attraction. The defect is defined by the atoms added and removed, and may take any shape. The main value has the Fermi level at the middle of each method's own gap, and on each side the charge that HSE06 makes stable there, among those found. The cores' own bands keep their filling.", "cell": "Each lies 19 Å from the nearest other, and the cell was strained to cancel its mean stress, except along the line. The two cores are chemically unlike. One dislocation takes the defect.", "method": "Plane-wave PAW DFT in our DFT code, at 0 K, with no vibrations or spin–orbit coupling. Every run has a cutoff of 330 eV (the middle of its fade, and below the program's default for many elements) and Gaussian smearing of 0.01 eV. r²SCAN relaxed the structures, at its own lattice. The values in HSE06 and a dielectric-dependent r²SCAN hybrid (15.1% exact exchange, which is 1/ε∞ in r²SCAN) are single points on those. Each supercell's energy follows our DFT code's search for lower electronic states, magnetic ones included. The reference is a perfect supercell of 896 atoms with the same length along the line. Forces are under 0.02 eV/Å, at the k-point (¼, ¼, ¼). Charged cells have Kumagai and Oba's correction, with r²SCAN's static permittivity (a mean of 10.0), and the two cells are aligned by the potential at the atoms farthest from the cores. A charge counts only where our own test finds its carriers bound to the defect, and not spread through the cell or along a core. A carrier that only a hybrid's own relaxation would trap is missed.", "search": "At the core the learned potential PET-MAD made 64 relaxations, from unlike sites and from random leaps. At each charge of the main search another learned potential relaxed 44 starts. DFT relaxed 31 structures: the lowest of those and some sites picked for their strain or bonding, and at other charges its own lowest and some with a bond opened. The perfect crystal was searched likewise, with 6 in DFT.", "known_errors": "This kind of calculation missed its small check against measurements. In Si, r²SCAN binds neutral O 44% and neutral B 90% more strongly than measured, and neutral Au 53% more weakly, though measurements average over sites. A weaker check of sites, mostly against images of nitride alloys, passed with 9 of 10: in eight cases in GaN, AlN and diamond (four from one experiment) r²SCAN puts the solute on the observed side of the core, as its size alone would, and in GaN it picks the dislocation that gathers more Al, but not the one that gathers more Mg. Binding energies in other hosts, and the charge levels, are unchecked. In 15 repeats, a cell with 1.8 times the atoms changed r²SCAN's binding by 0.025 eV (3%) on average, and by up to 0.08 eV (20%) for a charged dopant in GaAs. In 5, a longer line changed it by 0.016 eV (1%) on average. In 29 random cases, two searches from different seeds, one twice as wide and neither with exchanges of atoms, gave main values within 0.05 eV in 25. For a vacancy and an interstitial in SiC they differed by 0.6 and 0.7 eV (19 and 66%). In 6 cases the energy at some charge differed by over 0.1 eV, so the other charges and the levels are less sure. On 67 bindings in 14 semiconductors, r²SCAN in VASP differed by 0.024 eV (2%) on average, and at most by 0.18 eV (43%), for Cu in InP. That leaves out five in which VASP ended in another spin state, and those in which it gave no value. In 58 tests of r²SCAN, PBEsol and RPBE on small cells, these settings gave forces within 0.5% of those at 600 eV with the default cores.", "charge": {"at_the_core": -1, "in_the_perfect_crystal": -1}, "binding_energy_eV": {"r²SCAN": 1.48, "HSE06": 1.49, "dielectric-dependent r²SCAN hybrid": 1.53}, "by_charge": {"+3": {"r²SCAN at the core": "4 C + 1 Si at 2.12–2.64 Å, 0.0 μB, but not stable while the clean core is neutral, so the core itself may hold these carriers", "r²SCAN in the perfect crystal": "not calculated"}, "+2": {"r²SCAN at the core": "4 C at 2.11–2.55 Å, 1.0 μB, but not stable while the clean core is neutral, so the core itself may hold these carriers", "r²SCAN in the perfect crystal": "not calculated"}, "+1": {"r²SCAN at the core": "4 C at 2.11–2.56 Å, 0.0 μB", "r²SCAN in the perfect crystal": "leaves holes in a band"}, "0": {"r²SCAN at the core": "4 C + 1 Si at 2.15–2.63 Å, 1.0 μB", "r²SCAN in the perfect crystal": "4 C at 2.10–2.15 Å, 1.0 μB", "binding_eV": {"r²SCAN": 2.45, "HSE06": 2.59}}, "−1": {"r²SCAN at the core": "4 C at 2.16–2.19 Å, 0.0 μB", "r²SCAN in the perfect crystal": "4 C at 2.11–2.14 Å, 0.0 μB", "binding_eV": {"r²SCAN": 1.48, "HSE06": 1.49}}}, "charge_levels": {"about": "Transitions between the charges that count, in eV above the perfect crystal's valence edge, so with no shallow, hydrogen-like ones. HSE06 has only the charges that r²SCAN makes stable in or near its gap, at the core or in the crystal. The core's are given only within the window in which the clean core stays neutral, as judged by the clean array's bands and by opening a bond to trap two carriers.", "r²SCAN": {"crystal's_gap": 2.61, "in_the_perfect_crystal": {"0/−1": 0.23}, "window": [0.48, 2.4], "at_the_core": {"+1/0": 1.11, "0/−1": 1.2}, "binding_eV_with_the_Fermi_level_at_the_window's_ends": [2.83, 1.48]}, "HSE06": {"crystal's_gap": 3.14, "in_the_perfect_crystal": {"0/−1": 0.38}, "window": [0.6, 2.91], "at_the_core": {"+1/0": 1.46, "0/−1": 1.48}, "binding_eV_with_the_Fermi_level_at_the_window's_ends": [3.23, 1.49]}}, "structures_in_r²SCAN": {"about": "Of the main states. Atoms are given in Å from the guest, with z along the line, and at the core y normal to (0001). The crystal's nearest neighbours are 1.89 Å apart. A Löwdin charge depends on its basis, and suits only a comparison of the two places.", "clean_core": {"period_ang": 6.16, "in_6.16_ang_of_line": {"rings_of_3_4_5_or_7_atoms": {"5": 4, "7": 8}, "atoms_without_their_four_usual_neighbours": {"Si bonded to 3 C and 1 Si": 4}}, "shortest_and_longest_bonds_ang": {"Si–C": [1.83, 2.04], "Si–Si": [2.33, 2.33]}, "least_and_greatest_bond_angle_deg": [94, 134]}, "at_the_core": {"ang_from_the_core's_middle": 2.1, "side": "away from the extra half-plane (stretched)", "clean_site's_Voronoi_volume_percent_over_the_crystal's": 8.1, "clean_site's_neighbours": {"C": 4}, "electron's_potential_energy_at_the_clean_site_over_the_far_atoms'_eV": -0.38, "nearest_atoms": "4 C at 2.16–2.19 Å", "ang_off_its_site": 0.09, "host_atoms_that_moved_over_0.3_bonds": 0, "Lowdin_charge_e": 1.1, "moment_added_to_the_cell_muB": 0.0, "charge_correction_eV": 0.06, "atoms": ["Sc 0.00 0.00 0.00", "C -1.25 -0.59 1.66", "C 2.07 -0.62 -0.07", "C 0.62 2.07 0.15", "C -1.26 -0.59 -1.68", "Si -0.43 2.71 -1.21", "C -0.09 -3.02 -0.05", "Si 1.80 -2.44 -0.07", "Si -1.07 -2.43 1.52", "Si -0.32 0.12 3.08", "Si -0.32 0.10 -3.09", "Si -1.08 -2.44 -1.61", "Si 2.83 0.08 1.46", "Si 2.80 0.08 -1.62", "Si 0.26 2.76 1.84", "Si -3.01 0.03 1.48"]}, "in_the_perfect_crystal": {"nearest_atoms": "4 C at 2.11–2.14 Å", "ang_off_its_site": 0.08, "host_atoms_that_moved_over_0.3_bonds": 0, "Lowdin_charge_e": 1.06, "moment_added_to_the_cell_muB": 0.0, "charge_correction_eV": 0.06, "atoms": ["Sc 0.00 0.00 0.00", "C 1.02 -0.63 1.74", "C 1.02 -0.63 -1.74", "C -2.02 -0.63 0.00", "C 0.01 2.14 0.00", "C 0.00 -3.03 0.00", "Si -1.82 -2.45 0.00", "Si 0.92 -2.45 1.58", "Si 0.92 -2.44 -1.58", "Si 0.02 0.07 3.10", "Si 0.02 0.07 -3.10", "Si -2.70 0.07 1.54", "Si -2.70 0.07 -1.54", "Si 2.70 0.07 1.57", "Si 2.70 0.07 -1.57", "Si -0.88 2.62 1.53", "Si -0.88 2.62 -1.53", "Si 1.78 2.62 0.00"]}}, "run_times": ["r²SCAN relaxation of the host alone in the dipole's cell, with a search for lower electronic states, in our DFT code (896 atoms): 516 s on 32 vCPUs (AMD EPYC).", "a search of a defect's sites and shapes, with the learned potential PET-MAD, 2 runs (896 atoms): 211 to 508 s each on 16 vCPUs (AMD EPYC, Intel Xeon).", "r²SCAN relaxation of the defect in the dipole's cell, with a search for lower electronic states, in our DFT code, 31 runs (896 atoms): 39 to 98 s each on one H100.", "relaxations with a learned potential, and not DFT, 8 runs (896 atoms): 9 to 35 s each on one shared H100.", "r²SCAN relaxation of the host after the guest has left, in the dipole's cell, with a search for lower electronic states, in our DFT code, 8 runs (896 atoms): 35 to 45 s each on one H100.", "HSE06 single point of the defect in the dipole's cell, with a search for lower electronic states, in our DFT code, 5 runs (896 atoms): 65 to 130 s each on one H100.", "HSE06 single point of the host alone in the dipole's cell, with a search for lower electronic states, in our DFT code (896 atoms): 58 s on one H200.", "r²SCAN relaxation of carriers that the clean core traps, in the dipole's cell, with a search for lower electronic states, in our DFT code, 2 runs (896 atoms): 600 to 648 s each on 32 vCPUs (AMD EPYC).", "HSE06 single point of carriers that the clean core traps, in the dipole's cell, with a search for lower electronic states, in our DFT code (896 atoms): 62 s on one H200.", "dielectric-dependent r²SCAN hybrid single point of the defect in the dipole's cell, with a search for lower electronic states, in our DFT code (896 atoms): 90 s on one H100.", "dielectric-dependent r²SCAN hybrid single point of the host alone in the dipole's cell, with a search for lower electronic states, in our DFT code (896 atoms): 86 s on one H100.", "r²SCAN relaxation of the host alone in the perfect supercell, with a search for lower electronic states, in our DFT code (896 atoms): 455 s on 32 vCPUs (AMD EPYC).", "r²SCAN relaxation of the defect in the perfect supercell, with a search for lower electronic states, in our DFT code, 6 runs (896 atoms): 39 to 227 s each on one H100.", "HSE06 single point of the defect in the perfect supercell, with a search for lower electronic states, in our DFT code, 2 runs (896 atoms): 65 to 111 s each on one H100.", "HSE06 single point of the host alone in the perfect supercell, with a search for lower electronic states, in our DFT code (896 atoms): 61 s on one H200.", "dielectric-dependent r²SCAN hybrid single point of the defect in the perfect supercell, with a search for lower electronic states, in our DFT code (896 atoms): 91 s on one H100.", "dielectric-dependent r²SCAN hybrid single point of the host alone in the perfect supercell, with a search for lower electronic states, in our DFT code (896 atoms): 88 s on one H100."]}